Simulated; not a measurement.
{"series": "Core levels after adsorption of EtSH on bare Al₂O₃", "what_changes": "its form and face", "about": "These values are gathered from the members' own records, and the series may have further members that aren't given here. A pair of members is compared in the methods that have both. The methods disagree on it if two put it in opposite orders, each by more than any stated margin, and it's otherwise too close to tell if one is within that margin. Signs are counted likewise. A percentage is null where the mean size is within the margin. Agreement between methods doesn't show that they're right.", "quantities": [{"quantity": "S 2p3/2 binding energy from the clean face's vacuum level, in eV", "methods_and_checks": ["Plane-wave PAW DFT in VASP 6.6.1, as the difference of total energies with and without a core hole, corrected on a surface for the hole's periodic images. Each functional takes the same structure, which r²SCAN+rVV10 in our DFT code relaxed, mostly from a learned potential's proposal. Each element's binding energies are tied to one measured line, so the functionals' agreement on their size shows little, and it's their changes between members that test them. The runs have a frozen core, and on our test molecules r²SCAN's 2p shifts of Al, Si, P and S were on average 6 to 7% larger than all-electron PySCF's, by up to 0.6 eV, and some metals' were off by as large a share or more. A small shift whose initial- and final-state parts nearly cancel can be off by a larger one. A member with unlike atoms of an element gives the sort that its note names. Unless the quantity names an element, that atom can be of another element from one member to the next, as the one that binds comes first. Outside metals each face has its own zero, its vacuum level, so a change of binding energy between faces includes that of their potentials, and spectra wouldn't show it as it stands. Members can differ in their site and coverage, and their own records have the known errors."], "members": [{"member": "bare α-Al₂O₃(0001)", "note": "2p3/2 of S in EtSH, bonded to H and C, and to Al of the surface; its sort is unchecked against measurements", "r²SCAN": 169.89, "HSE06": 169.93, "PBEsol": 169.87}, {"member": "bare α-Al₂O₃(1-102)", "note": "2p3/2 of S in EtSH, bonded to H and C, and to Al of the surface; its sort is unchecked against measurements", "r²SCAN": 168.81, "HSE06": 168.86, "PBEsol": 168.8}, {"member": "bare amorphous Al₂O₃", "note": "2p3/2 of S in EtSH, bonded to H and C, and to Al of the surface; its sort is unchecked against measurements", "r²SCAN": 170.36, "HSE06": 170.42, "PBEsol": 170.3}], "agreement": {"margin": 0.1, "all methods": {"on_each_member's_sign": {"agree": 3, "disagree": 0}, "on_each_pair's_order": {"agree": 3, "disagree": 0}}, "HSE06 against r²SCAN": {"on_each_member's_sign": {"agree": 3, "disagree": 0}, "on_each_pair's_order": {"agree": 3, "disagree": 0}, "mean_difference": 0.05, "mean_absolute_difference_as_percent_of_the_mean_size": 0.0, "mean_absolute_difference_in_changes_between_members_as_percent_of_their_mean_size": 1.3}, "PBEsol against r²SCAN": {"on_each_member's_sign": {"agree": 3, "disagree": 0}, "on_each_pair's_order": {"agree": 3, "disagree": 0}, "mean_difference": -0.03, "mean_absolute_difference_as_percent_of_the_mean_size": 0.0, "mean_absolute_difference_in_changes_between_members_as_percent_of_their_mean_size": 3.2}}}, {"quantity": "shift from free EtSH's S bonded to H and C, in eV", "methods_and_checks": ["Plane-wave PAW DFT in VASP 6.6.1, as the difference of total energies with and without a core hole, corrected on a surface for the hole's periodic images. Each functional takes the same structure, which r²SCAN+rVV10 in our DFT code relaxed, mostly from a learned potential's proposal. Each element's binding energies are tied to one measured line, so the functionals' agreement on their size shows little, and it's their changes between members that test them. The runs have a frozen core, and on our test molecules r²SCAN's 2p shifts of Al, Si, P and S were on average 6 to 7% larger than all-electron PySCF's, by up to 0.6 eV, and some metals' were off by as large a share or more. A small shift whose initial- and final-state parts nearly cancel can be off by a larger one. A member with unlike atoms of an element gives the sort that its note names. Unless the quantity names an element, that atom can be of another element from one member to the next, as the one that binds comes first. Outside metals each face has its own zero, its vacuum level, so a change of binding energy between faces includes that of their potentials, and spectra wouldn't show it as it stands. Members can differ in their site and coverage, and their own records have the known errors."], "members": [{"member": "bare α-Al₂O₃(0001)", "note": "2p3/2 of S in EtSH, bonded to H and C, and to Al of the surface; counted from free EtSH's S bonded to H and C; its sort is unchecked against measurements", "r²SCAN": 0.72, "HSE06": 0.73, "PBEsol": 0.66}, {"member": "bare α-Al₂O₃(1-102)", "note": "2p3/2 of S in EtSH, bonded to H and C, and to Al of the surface; counted from free EtSH's S bonded to H and C; its sort is unchecked against measurements", "r²SCAN": -0.36, "HSE06": -0.33, "PBEsol": -0.42}, {"member": "bare amorphous Al₂O₃", "note": "2p3/2 of S in EtSH, bonded to H and C, and to Al of the surface; counted from free EtSH's S bonded to H and C; its sort is unchecked against measurements", "r²SCAN": 1.19, "HSE06": 1.23, "PBEsol": 1.08}], "agreement": {"margin": 0.1, "all methods": {"on_each_member's_sign": {"agree": 3, "disagree": 0}, "on_each_pair's_order": {"agree": 3, "disagree": 0}}, "HSE06 against r²SCAN": {"on_each_member's_sign": {"agree": 3, "disagree": 0}, "on_each_pair's_order": {"agree": 3, "disagree": 0}, "mean_difference": 0.0267, "mean_absolute_difference_as_percent_of_the_mean_size": 3.5, "mean_absolute_difference_in_changes_between_members_as_percent_of_their_mean_size": 1.9}, "PBEsol against r²SCAN": {"on_each_member's_sign": {"agree": 3, "disagree": 0}, "on_each_pair's_order": {"agree": 3, "disagree": 0}, "mean_difference": -0.0767, "mean_absolute_difference_as_percent_of_the_mean_size": 10.1, "mean_absolute_difference_in_changes_between_members_as_percent_of_their_mean_size": 3.2}}}, {"quantity": "C 1s binding energy from the clean face's vacuum level, in eV", "methods_and_checks": ["Plane-wave PAW DFT in VASP 6.6.1, as the difference of total energies with and without a core hole, corrected on a surface for the hole's periodic images. Each functional takes the same structure, which r²SCAN+rVV10 in our DFT code relaxed, mostly from a learned potential's proposal. Each element's binding energies are tied to one measured line, so the functionals' agreement on their size shows little, and it's their changes between members that test them. The runs have a frozen core, and on our test molecules r²SCAN's 2p shifts of Al, Si, P and S were on average 6 to 7% larger than all-electron PySCF's, by up to 0.6 eV, and some metals' were off by as large a share or more. A small shift whose initial- and final-state parts nearly cancel can be off by a larger one. A member with unlike atoms of an element gives the sort that its note names. Unless the quantity names an element, that atom can be of another element from one member to the next, as the one that binds comes first. Outside metals each face has its own zero, its vacuum level, so a change of binding energy between faces includes that of their potentials, and spectra wouldn't show it as it stands. Members can differ in their site and coverage, and their own records have the known errors."], "members": [{"member": "bare α-Al₂O₃(0001)", "note": "1s of C in EtSH, bonded to 2 H, C and S; its sort is unchecked against measurements", "r²SCAN": 291.3, "HSE06": 291.34, "PBEsol": 291.29}, {"member": "bare α-Al₂O₃(1-102)", "note": "1s of C in EtSH, bonded to 2 H, C and S; its sort is unchecked against measurements", "r²SCAN": 291.37, "HSE06": 291.4, "PBEsol": 291.33}, {"member": "bare amorphous Al₂O₃", "note": "1s of C in EtSH, bonded to 2 H, C and S; its sort is unchecked against measurements", "r²SCAN": 291.85, "HSE06": 291.92, "PBEsol": 291.79}], "agreement": {"margin": 0.1, "all methods": {"on_each_member's_sign": {"agree": 3, "disagree": 0}, "on_each_pair's_order": {"agree": 2, "disagree": 0, "too_close_to_tell": 1}}, "HSE06 against r²SCAN": {"on_each_member's_sign": {"agree": 3, "disagree": 0}, "on_each_pair's_order": {"agree": 2, "disagree": 0, "too_close_to_tell": 1}, "mean_difference": 0.0467, "mean_absolute_difference_as_percent_of_the_mean_size": 0.0, "mean_absolute_difference_in_changes_between_members_as_percent_of_their_mean_size": 7.3}, "PBEsol against r²SCAN": {"on_each_member's_sign": {"agree": 3, "disagree": 0}, "on_each_pair's_order": {"agree": 2, "disagree": 0, "too_close_to_tell": 1}, "mean_difference": -0.0367, "mean_absolute_difference_as_percent_of_the_mean_size": 0.0, "mean_absolute_difference_in_changes_between_members_as_percent_of_their_mean_size": 9.1}}}, {"quantity": "shift from free EtSH's C bonded to 2 H, C and S, in eV", "methods_and_checks": ["Plane-wave PAW DFT in VASP 6.6.1, as the difference of total energies with and without a core hole, corrected on a surface for the hole's periodic images. Each functional takes the same structure, which r²SCAN+rVV10 in our DFT code relaxed, mostly from a learned potential's proposal. Each element's binding energies are tied to one measured line, so the functionals' agreement on their size shows little, and it's their changes between members that test them. The runs have a frozen core, and on our test molecules r²SCAN's 2p shifts of Al, Si, P and S were on average 6 to 7% larger than all-electron PySCF's, by up to 0.6 eV, and some metals' were off by as large a share or more. A small shift whose initial- and final-state parts nearly cancel can be off by a larger one. A member with unlike atoms of an element gives the sort that its note names. Unless the quantity names an element, that atom can be of another element from one member to the next, as the one that binds comes first. Outside metals each face has its own zero, its vacuum level, so a change of binding energy between faces includes that of their potentials, and spectra wouldn't show it as it stands. Members can differ in their site and coverage, and their own records have the known errors."], "members": [{"member": "bare α-Al₂O₃(0001)", "note": "1s of C in EtSH, bonded to 2 H, C and S; counted from free EtSH's C bonded to 2 H, C and S; its sort is unchecked against measurements", "r²SCAN": -0.24, "HSE06": -0.21, "PBEsol": -0.29}, {"member": "bare α-Al₂O₃(1-102)", "note": "1s of C in EtSH, bonded to 2 H, C and S; counted from free EtSH's C bonded to 2 H, C and S; its sort is unchecked against measurements", "r²SCAN": -0.17, "HSE06": -0.15, "PBEsol": -0.25}, {"member": "bare amorphous Al₂O₃", "note": "1s of C in EtSH, bonded to 2 H, C and S; counted from free EtSH's C bonded to 2 H, C and S; its sort is unchecked against measurements", "r²SCAN": 0.31, "HSE06": 0.37, "PBEsol": 0.21}], "agreement": {"margin": 0.1, "all methods": {"on_each_member's_sign": {"agree": 3, "disagree": 0}, "on_each_pair's_order": {"agree": 2, "disagree": 0, "too_close_to_tell": 1}}, "HSE06 against r²SCAN": {"on_each_member's_sign": {"agree": 3, "disagree": 0}, "on_each_pair's_order": {"agree": 2, "disagree": 0, "too_close_to_tell": 1}, "mean_difference": 0.0367, "mean_absolute_difference_as_percent_of_the_mean_size": 15.3, "mean_absolute_difference_in_changes_between_members_as_percent_of_their_mean_size": 7.3}, "PBEsol against r²SCAN": {"on_each_member's_sign": {"agree": 3, "disagree": 0}, "on_each_pair's_order": {"agree": 2, "disagree": 0, "too_close_to_tell": 1}, "mean_difference": -0.0767, "mean_absolute_difference_as_percent_of_the_mean_size": 31.9, "mean_absolute_difference_in_changes_between_members_as_percent_of_their_mean_size": 9.1}}}, {"quantity": "shift from free EtSH's C bonded to 3 H and C, in eV", "methods_and_checks": ["Plane-wave PAW DFT in VASP 6.6.1, as the difference of total energies with and without a core hole, corrected on a surface for the hole's periodic images. Each functional takes the same structure, which r²SCAN+rVV10 in our DFT code relaxed, mostly from a learned potential's proposal. Each element's binding energies are tied to one measured line, so the functionals' agreement on their size shows little, and it's their changes between members that test them. The runs have a frozen core, and on our test molecules r²SCAN's 2p shifts of Al, Si, P and S were on average 6 to 7% larger than all-electron PySCF's, by up to 0.6 eV, and some metals' were off by as large a share or more. A small shift whose initial- and final-state parts nearly cancel can be off by a larger one. A member with unlike atoms of an element gives the sort that its note names. Unless the quantity names an element, that atom can be of another element from one member to the next, as the one that binds comes first. Outside metals each face has its own zero, its vacuum level, so a change of binding energy between faces includes that of their potentials, and spectra wouldn't show it as it stands. Members can differ in their site and coverage, and their own records have the known errors."], "members": [{"member": "bare α-Al₂O₃(0001)", "note": "1s of C in EtSH, bonded to 3 H and C; counted from free EtSH's C bonded to 3 H and C; its sort is unchecked against measurements", "r²SCAN": -0.34, "HSE06": -0.34, "PBEsol": -0.39}, {"member": "bare α-Al₂O₃(1-102)", "note": "1s of C in EtSH, bonded to 3 H and C; counted from free EtSH's C bonded to 3 H and C; its sort is unchecked against measurements", "r²SCAN": -0.33, "HSE06": -0.32, "PBEsol": -0.41}, {"member": "bare amorphous Al₂O₃", "note": "1s of C in EtSH, bonded to 3 H and C; counted from free EtSH's C bonded to 3 H and C; its sort is unchecked against measurements", "r²SCAN": 0.07, "HSE06": 0.09, "PBEsol": -0.01}], "agreement": {"margin": 0.1, "all methods": {"on_each_member's_sign": {"agree": 2, "disagree": 0, "too_close_to_tell": 1}, "on_each_pair's_order": {"agree": 2, "disagree": 0, "too_close_to_tell": 1}}, "HSE06 against r²SCAN": {"on_each_member's_sign": {"agree": 2, "disagree": 0, "too_close_to_tell": 1}, "on_each_pair's_order": {"agree": 2, "disagree": 0, "too_close_to_tell": 1}, "mean_difference": 0.01, "mean_absolute_difference_as_percent_of_the_mean_size": 4.1, "mean_absolute_difference_in_changes_between_members_as_percent_of_their_mean_size": 4.9}, "PBEsol against r²SCAN": {"on_each_member's_sign": {"agree": 2, "disagree": 0, "too_close_to_tell": 1}, "on_each_pair's_order": {"agree": 2, "disagree": 0, "too_close_to_tell": 1}, "mean_difference": -0.07, "mean_absolute_difference_as_percent_of_the_mean_size": 28.4, "mean_absolute_difference_in_changes_between_members_as_percent_of_their_mean_size": 7.3}}}, {"quantity": "shift from the substrate's own line, of a surface atom that the species has changed, in eV", "methods_and_checks": ["Plane-wave PAW DFT in VASP 6.6.1, as the difference of total energies with and without a core hole, corrected on a surface for the hole's periodic images. Each functional takes the same structure, which r²SCAN+rVV10 in our DFT code relaxed, mostly from a learned potential's proposal. Each element's binding energies are tied to one measured line, so the functionals' agreement on their size shows little, and it's their changes between members that test them. The runs have a frozen core, and on our test molecules r²SCAN's 2p shifts of Al, Si, P and S were on average 6 to 7% larger than all-electron PySCF's, by up to 0.6 eV, and some metals' were off by as large a share or more. A small shift whose initial- and final-state parts nearly cancel can be off by a larger one. A member with unlike atoms of an element gives the sort that its note names. Unless the quantity names an element, that atom can be of another element from one member to the next, as the one that binds comes first. Outside metals each face has its own zero, its vacuum level, so a change of binding energy between faces includes that of their potentials, and spectra wouldn't show it as it stands. Members can differ in their site and coverage, and their own records have the known errors."], "members": [{"member": "bare α-Al₂O₃(0001)", "note": "2p3/2 of surface Al bonded to 3 O, and to S of the species; its sort is unchecked against measurements", "r²SCAN": -0.28, "HSE06": -0.21, "PBEsol": -0.16}, {"member": "bare α-Al₂O₃(1-102)", "note": "2p3/2 of surface Al bonded to 5 O, and to S of the species; its sort is unchecked against measurements", "r²SCAN": -0.03, "HSE06": 0.03, "PBEsol": -0.02}, {"member": "bare amorphous Al₂O₃", "note": "2p3/2 of surface Al bonded to 3 O, and to S of the species; its sort is unchecked against measurements", "r²SCAN": -0.7, "HSE06": -0.67, "PBEsol": -0.61}], "agreement": {"margin": 0.1, "all methods": {"on_each_member's_sign": {"agree": 2, "disagree": 0, "too_close_to_tell": 1}, "on_each_pair's_order": {"agree": 3, "disagree": 0}}, "HSE06 against r²SCAN": {"on_each_member's_sign": {"agree": 2, "disagree": 0, "too_close_to_tell": 1}, "on_each_pair's_order": {"agree": 3, "disagree": 0}, "mean_difference": 0.0533, "mean_absolute_difference_as_percent_of_the_mean_size": 15.8, "mean_absolute_difference_in_changes_between_members_as_percent_of_their_mean_size": 6.0}, "PBEsol against r²SCAN": {"on_each_member's_sign": {"agree": 2, "disagree": 0, "too_close_to_tell": 1}, "on_each_pair's_order": {"agree": 3, "disagree": 0}, "mean_difference": 0.0733, "mean_absolute_difference_as_percent_of_the_mean_size": 21.8, "mean_absolute_difference_in_changes_between_members_as_percent_of_their_mean_size": 16.4}}}]}